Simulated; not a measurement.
{"formula": "K2Sb2Te3Se", "space_group": "P1", "property": "relaxed structure and formation energy", "method": {"name": "r²SCAN+rVV10", "program": "dft"}, "notes": ["A learned potential took the relaxation's first steps, and DFT finished it. No distortion of lower symmetry was looked for, except any that an order of spins or orbitals brings, so the crystal may be unstable against one.", "The values with spin–orbit coupling rest on a further run, with no atom moved. All the others leave it out.", "The hull is built from a list of measured and predicted phases of these elements, in the same method. Most of those were relaxed by a learned potential and then loosely by DFT, which in a few left the potential's cell as it was.", "A label such as K1 counts that element's sites, in the structure's order.", "Our list of phases has no other structure of this formula, so none was compared.", "Without spin–orbit coupling, a narrow gap in r²SCAN+rVV10 of a compound of Sb, Te, Hg or Tl can be too wide as well as too narrow."], "values": {"formation_energy_eV_per_atom": -0.635, "energy_above_hull_meV_per_atom": 27, "cohesive_energy_eV_per_atom": 2.84, "band_gap_eV": 1.06, "gap_is_direct": false, "least_direct_gap_eV": 1.12, "density_g_per_cm3": 4.36, "volume_Å3_per_atom": 37.3, "magnetic_order": "none", "formation_energy_with_spin_orbit_eV_per_atom": -0.629, "band_gap_with_spin_orbit_eV": 0.96, "least_direct_gap_with_spin_orbit_eV": 1.03, "dimensions_of_bonding": 3, "is_polar": true, "nearest_neighbours_Å": {"Sb–Se": 2.57, "Sb–Te": 2.81, "K–Se": 3.35, "K–Te": 3.36}, "neighbours": {"K1": "2 Se at 3.35 and 3.36 Å and 4 Te at 3.44 to 3.58 Å [KSe₂Te₄ octahedron, angles 73 to 99°]", "K2": "5 Te (4 at 3.36 to 3.44 and 1 at 3.88 Å) and 1 Se at 3.38 Å [KTe₅Se octahedron, uneven bonds, angles 71 to 107°]", "Sb1": "1 Se at 2.57 Å and 3 Te (1 at 2.83, 1 at 3.09 and 1 at 3.12 Å) [SbSeTe₃, with angles of 89 to 177°]", "Sb2": "3 Te (2 at 2.81 and 1 at 3.07 Å) and 1 Se at 2.99 Å [SbTe₃Se, with angles of 87 to 177°]", "Te1 and Te2": "2 Sb at 2.81 to 3.12 Å and 3 K at 3.36 to 3.58 Å", "Te3": "2 Sb at 2.83 and 3.07 Å (91° apart) and 3 K (1 at 3.44, 1 at 3.46 and 1 at 3.88 Å)", "Se": "2 Sb at 2.57 and 2.99 Å (95° apart) and 3 K (1 at 3.35, 1 at 3.36 and 1 at 3.38 Å)"}, "lowest_mixture_of_other_formulas": [{"formula": "KSbTe2", "space_group": "R-3m", "share_of_atoms": 0.75, "formation_energy_eV_per_atom": -0.611, "structure_is_by_analogy": true}, {"formula": "KSbSe2", "space_group": "P-1", "share_of_atoms": 0.25, "formation_energy_eV_per_atom": -0.814, "structure_is_from": "the Materials Project"}], "energy_above_that_mixture_meV_per_atom": 27}, "structure": {"cell": {"a": 6.662, "b": 6.865, "c": 7.618, "alpha": 111.6, "beta": 108.96, "gamma": 94.54}, "sites": [["K", "1a", 0, 0, 0], ["K", "1a", 0.3126, 0.7107, 0.5327], ["Sb", "1a", 0.5529, 0.4219, 0.9956], ["Sb", "1a", 0.7282, 0.2583, 0.4848], ["Te", "1a", 0.323, 0.2049, 0.5198], ["Te", "1a", 0.7833, 0.6578, 0.4645], ["Te", "1a", 0.9569, 0.4758, 0.9525], ["Se", "1a", 0.5167, 0.0634, 0.0286]], "relaxed_in": "r²SCAN+rVV10", "before_relaxation": {"source": "a calculated one from the Open Quantum Materials Database", "space_group": "P1", "cell": {"a": 6.851, "b": 7.113, "c": 7.748, "alpha": 111.83, "beta": 109.66, "gamma": 93.73}, "sites": [["K", "1a", 0, 0, 0], ["K", "1a", 0.2996, 0.7153, 0.5163], ["Sb", "1a", 0.5486, 0.418, 0.9973], ["Sb", "1a", 0.7259, 0.2649, 0.4884], ["Te", "1a", 0.3306, 0.2175, 0.524], ["Te", "1a", 0.776, 0.6508, 0.4658], ["Te", "1a", 0.9421, 0.4759, 0.9552], ["Se", "1a", 0.5206, 0.0706, 0.0332]]}}, "notes_on_the_results": {"notes": ["Through its 3 Te and 1 Se, each Sb shares edges with 2 Sb. That count leaves out K.", "The formation energy is relative to bcc K, rhombohedral Sb, trigonal Te and trigonal Se.", "No moments survive from a start with parallel spins.", "The band gap is indirect, from a point near k = (−0.56, 0.43, 0.15) to a point near k = (0.47, −0.52, 0.34). At their nearest, the two edges' k-points lie 0.22 Å⁻¹ apart. The least direct gap lies at a point near k = (0.46, −0.55, 0.23). Here k is in the reciprocal axes of the conventional cell."], "on_the_method": {"known_error": "On compounds with a large volume per atom in our tests, it missed measured formation enthalpies by 0.06 eV per atom and volumes by 1.7% on average. Its competing phases and elements may have used any of our builds. Put on one zero, their energies agreed within 0.13 meV per atom in nine of ten, but about one magnetic run in fifty ended in another state."}}, "run_times": {"relaxation_and_ground_state": ["The learned potential PET-MAD, first guess at the structure, which DFT may not use (8 atoms): 15 s on 4 vCPUs (AMD EPYC).", "r²SCAN+rVV10 single point, 2 runs (8 atoms): 23 s (3×3×3 k-mesh) and 31 s (36 k-points, spin-polarised) on 4 vCPUs (Intel Xeon).", "r²SCAN+rVV10 relaxation, 2 runs (8 atoms): 26 s (36 k-points, 12 steps) and 87 s (150 k-points, 9 steps) on 16 vCPUs (Intel Xeon).", "r²SCAN+rVV10 single point with band energies, 3 runs (8 atoms, 36 k-points): from 10 s (bands at 85 k-points) to 17 s (bands at 141 k-points) on 16 vCPUs, summing to 38 s.", "r²SCAN+rVV10 single point with band energies (8 atoms, 36 k-points, bands at 30 k-points): 27 s on 4 vCPUs (Intel Xeon).", "r²SCAN+rVV10+SOC single point with band energies (8 atoms, 3×3×3 k-mesh, bands at 17 k-points): 21 s on 16 vCPUs (Intel Xeon).", "Together these used 52 vCPU-minutes."]}}